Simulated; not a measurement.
{"material": "ZrO2 with Al on 12.5% of the cation sites and compensating vacancies on 3.12% of the O sites, as a (111) film at 0% biaxial strain", "series": ["ZrO2 with 2n Al on cation sites and n anion vacancies, in a cell of 32 formula units, as a (111) film at 0% strain: the number n changes", "Fluorite oxides with 4 Al on cation sites and 2 anion vacancies, in a cell of 32 formula units, as a (111) film at 0% strain: the host changes", "ZrO2 with 4 X on cation sites and 2 anion vacancies, in a cell of 32 formula units, as a (111) film at 0% strain: the element X changes", "ZrO2 with 4 Al on cation sites and 2 anion vacancies, in a cell of 32 formula units, as a (111) film: the strain changes"], "method": "Plane-wave PAW DFT in our DFT code, with static nuclei, in a neutral periodic cell of 32 formula units, Zr28Al4O62. Structures were searched with the learned potential PET-MAD, which also proposed the steps, and relaxed on r²SCAN+rVV10's forces at the k-point (¼, ¼, ¼). Values in r²SCAN, PBEsol and LDA are each relaxed again in that functional, on its own lattice, and HSE06's are single points on the r²SCAN+rVV10 structures. Energies, gaps and charges are taken on four k-points that include Γ, after a search for lower electronic states, which also tries spin in the main method, and in the others if the gap is narrow. A gap is between the last filled and the first empty level there, a defect's included. The smooth cutoff is centred at 570 eV, or 510 eV in HSE06. The film is a bulk cell with no surfaces, whose plane is held at this strain from the same composition's stress-free polar phase (positive is tensile). It can stretch and shear out of that plane. The polar phase's long axis is a, its polar and spacer layers alternate along b, and its polar axis is c. Space groups are those of the pure oxides. Each phase was tested for a plateau by relaxing its atoms further, towards 0.001 eV/Å, and then its cell if they moved, and any fall of over 0.5 meV per formula unit was kept. The cations are in one fixed quasi-random arrangement. Coordinations are Hoppe's effective ones, with their weighted bond lengths. PET-MAD tried each compensating vacancy or guest anion on each site in turn, separately in each stress-free phase. With several such vacancies that reaches only a few of their arrangements, so a phase's lowest one may lie several to tens of meV per formula unit under the one that is given. The search for the tetragonal phase leans against forms in which Hf and Zr lose their eighth bond, and of two searches for a sevenfold phase, one that keeps it whole is preferred to one that half collapses. Each rival phase is clamped to the same plane, in the lowest of the orientations that fit it best. The polar phase has the film's named orientation, and is listed again in its own lowest one, which is the fair match for its rivals. Lattices are in the first one's axes. The orientations that are tried follow the pure phase's shape and symmetry, so with dopants or vacancies an untried one can lie lower. Only a second search, over more orientations, found the monoclinic phase. The first search's cell relaxed to a structure nearer to the tetragonal phase, and ended 36.9 meV per formula unit lower in r²SCAN+rVV10. The other methods keep the main one's orientations, which needn't be their lowest, as the functionals differ in how far they favour a denser one. A phase that wasn't found may last in an orientation that fits less well. Two cells' levels are lined up by the mean electrostatic potential at their O atoms. There is no vibrational, surface or interface energy.", "known_errors": ["The checks against measurements give mean differences, for r²SCAN+rVV10 unless another method is named. Our marks were set beforehand. A value's is in brackets, and changes between compositions or stresses have to be within 50% of their size, with 80% going the right way.", "The polar phase's lattice constants, against measured ones of HfO2 with Ce, Y or Zr and of ZrO2: 0.6% off on 16 values (mark 1%). This met our marks.", "The HSE06 gap, against a film of Hf0.5Zr0.5O2: 6% too high on 1 value (mark 10%). This met our marks.", "The tetragonal phase's energy over the monoclinic's at 0 K, against the heats of that change in hot HfO2 and ZrO2: 28% too high on 2 values (mark 30%); the change is 98% off. This missed our marks.", "Whether the dopants with which one lab found a high remanent polarisation (Y, La, Sr, Ba, Nd, Sm and Er) favour polar over monoclinic HfO2, at 6.25%, more than those with a low one (Al, Ga, In, Mg, Co and Ni): 42 of 42 pairs go the right way. This met our marks. The order within either group wasn't tested.", "Which way HfO2's phases move with more Y, Sr, Ba, Mg or Ce, against experiment: 5 of 6 go the right way. This met our marks. The wrong one is Mg's.", "Other dopants weren't checked, nor the effects of vacancies or strain.", "VASP's r²SCAN+rVV10 differs by 6% on 23 energies (of 36 meV per formula unit on average).", "In undoped crystals, on 33 energies (of 47 meV per formula unit on average), the differences from the RPA are 6% for r²SCAN+rVV10, 33% for r²SCAN, 13% for PBEsol, 35% for LDA and 50% for HSE06.", "A doped cell's stress-free phases are searched twice, the second time harder. So a lower form may remain.", "Another quasi-random arrangement of the dopants changed 84 energies between phases by 24% on average, and 28 meV per formula unit at most."], "doubts": ["Some of these results are doubtful; see the notes after them."], "energy_over_the_polar_phase_meV_per_formula_unit": {"monoclinic (P2₁/c)": {"r²SCAN+rVV10": 47.2, "r²SCAN": 50.1, "PBEsol": 40.3, "LDA": 40.8, "HSE06": 59.0, "methods_agree_on_the_sign": "yes"}, "antipolar orthorhombic (Pbca)": {"r²SCAN+rVV10": 34.7, "r²SCAN": 41.6, "PBEsol": 32.3, "LDA": 27.4, "HSE06": 45.1, "methods_agree_on_the_sign": "yes"}, "tetragonal (P4₂/nmc)": {"r²SCAN+rVV10": -33.1, "r²SCAN": -28.0, "PBEsol": -28.4, "LDA": -38.3, "HSE06": -25.6, "methods_agree_on_the_sign": "yes"}, "best-oriented polar": {"r²SCAN+rVV10": 0.0, "r²SCAN": 0.0, "PBEsol": 0.0, "LDA": 0.0, "HSE06": 0.0, "methods_agree_on_the_sign": "too close to tell"}}, "lowest_of_these": {"r²SCAN+rVV10": "tetragonal", "r²SCAN": "tetragonal", "PBEsol": "tetragonal", "LDA": "tetragonal", "HSE06": "tetragonal"}, "changes": {"from": "ZrO2 with Al on 12.5% of the cation sites and compensating vacancies on 3.12% of the O sites, stress-free", "the monoclinic (P2₁/c) phase's energy over that of the polar phase in the film's named orientation, in meV per formula unit": {"r²SCAN+rVV10": 60.5, "r²SCAN": 73.8, "PBEsol": 70.6, "LDA": 58.6, "HSE06": 92.3, "methods_agree_on_the_sign": "yes", "note": "In the other case a cell that this rests on has partly collapsed towards another phase or variant."}, "the antipolar orthorhombic (Pbca) phase's energy over that of the polar phase in the film's named orientation, in meV per formula unit": {"r²SCAN+rVV10": -1.9, "r²SCAN": -1.9, "PBEsol": -1.4, "LDA": -1.9, "HSE06": -2.1, "methods_agree_on_the_sign": "too close to tell", "note": "In the other case a cell that this rests on has partly collapsed towards another phase or variant."}, "the tetragonal (P4₂/nmc) phase's energy over that of the polar phase in the film's named orientation, in meV per formula unit": {"methods_agree_on_the_sign": "yes", "note": "In the other case the tetragonal cell has lost many of its eighth bonds, and a cell that this rests on has partly collapsed towards another phase or variant."}, "the polar phase's gap, in eV": {"r²SCAN+rVV10": -0.02, "r²SCAN": -0.02, "PBEsol": -0.02, "LDA": 0.0, "HSE06": -0.02, "methods_agree_on_the_sign": "too close to tell", "note": "In the other case a cell that this rests on has partly collapsed towards another phase or variant."}, "the polar phase's last filled and first empty levels, in eV": {"HSE06": [0.0, -0.02]}}, "phases": {"polar orthorhombic (Pca2₁)": {"search": "PET-MAD relaxed 17 starts, of which 17 kept this phase, and r²SCAN+rVV10 refined 1.", "r²SCAN+rVV10": {"a_b_c_A": [5.248, 5.002, 5.081], "angles_deg": [90.0, 89.7, 90.2], "volume_per_cation_site_A3": 33.34, "by_element": {"Al": {"coordination": 5.1, "bond_A": 1.892, "bader_charge_e": 2.59}, "Zr": {"coordination": 6.3, "bond_A": 2.128, "bader_charge_e": 2.68}, "O": {"coordination": 3.1, "bond_A": 2.089, "bader_charge_e": -1.38}}, "mean_anion_shifts_from_fluorite_A": {"tetragonal_along_a": 0.352, "polar_along_c": 0.17, "antipolar_along_c": 0.249}, "mean_stress_in_the_plane_GPa": -0.2, "rms_shift_from_the_pure_phase_A": 0.33}, "r²SCAN": {"a_b_c_A": [5.271, 5.012, 5.096], "angles_deg": [90.0, 89.7, 90.2]}, "PBEsol": {"a_b_c_A": [5.232, 4.994, 5.07], "angles_deg": [90.0, 89.7, 90.2]}, "LDA": {"a_b_c_A": [5.168, 4.967, 5.022], "angles_deg": [90.1, 89.9, 90.2]}, "gap_eV": {"r²SCAN+rVV10": 4.22, "r²SCAN": 4.26, "PBEsol": 3.74, "LDA": 3.75, "HSE06": 5.35}, "lowest_sites_found": [{"what": "anion vacancy", "bonded_sites": ["Al", "Zr", "Zr"], "nearest_dopant_A": 2.1, "nearest_vacancy_A": 3.0}, {"what": "anion vacancy", "bonded_sites": ["Al", "Zr", "Zr"], "nearest_dopant_A": 2.1, "nearest_vacancy_A": 3.0}]}, "monoclinic (P2₁/c)": {"search": "PET-MAD relaxed 37 starts, of which 30 kept this phase, and r²SCAN+rVV10 refined 8.", "r²SCAN+rVV10": {"a_b_c_A": [5.054, 5.285, 4.885], "angles_deg": [89.0, 94.3, 89.2], "volume_per_cation_site_A3": 32.52, "by_element": {"Al": {"coordination": 5.4, "bond_A": 1.916, "bader_charge_e": 2.59}, "Zr": {"coordination": 6.4, "bond_A": 2.122, "bader_charge_e": 2.67}, "O": {"bond_A": 2.085, "bader_charge_e": -1.37}}, "mean_stress_in_the_plane_GPa": -4.4}, "r²SCAN": {"a_b_c_A": [5.081, 5.293, 4.899], "angles_deg": [89.0, 94.2, 89.2]}, "PBEsol": {"a_b_c_A": [5.042, 5.279, 4.87], "angles_deg": [89.0, 94.3, 89.1]}, "LDA": {"a_b_c_A": [4.991, 5.232, 4.837], "angles_deg": [89.1, 94.2, 89.2]}, "gap_eV": {"r²SCAN+rVV10": 4.02, "r²SCAN": 4.06, "PBEsol": 3.53, "LDA": 3.56, "HSE06": 5.09}, "last_filled_and_first_empty_levels'_shifts_from_the_polar_phase_eV": {"HSE06": [-0.04, -0.3]}, "lowest_sites_found": [{"what": "anion vacancy", "bonded_sites": ["Al", "Al", "Zr", "Zr"], "nearest_dopant_A": 2.2, "nearest_vacancy_A": 2.9}, {"what": "anion vacancy", "bonded_sites": ["Al", "Zr", "Zr"], "nearest_dopant_A": 2.1, "nearest_vacancy_A": 2.9}]}, "antipolar orthorhombic (Pbca)": {"search": "PET-MAD relaxed 22 starts, of which 22 kept this phase, and r²SCAN+rVV10 refined 4.", "r²SCAN+rVV10": {"a_b_c_A": [5.19, 5.07, 5.006], "angles_deg": [90.1, 91.2, 90.1], "volume_per_cation_site_A3": 32.93, "by_element": {"Al": {"coordination": 5.0, "bond_A": 1.897, "bader_charge_e": 2.59}, "Zr": {"coordination": 6.6, "bond_A": 2.14, "bader_charge_e": 2.68}, "O": {"bond_A": 2.101, "bader_charge_e": -1.38}}, "mean_stress_in_the_plane_GPa": 0.2}, "r²SCAN": {"a_b_c_A": [5.204, 5.086, 5.019], "angles_deg": [90.1, 91.3, 90.2]}, "PBEsol": {"a_b_c_A": [5.178, 5.059, 4.997], "angles_deg": [90.1, 91.1, 90.1]}, "LDA": {"a_b_c_A": [5.135, 5.016, 4.961], "angles_deg": [90.2, 91.0, 90.0]}, "gap_eV": {"r²SCAN+rVV10": 3.94, "r²SCAN": 3.94, "LDA": 3.52, "HSE06": 5.06}, "last_filled_and_first_empty_levels'_shifts_from_the_polar_phase_eV": {"HSE06": [0.08, -0.2]}, "lowest_sites_found": [{"what": "anion vacancy", "bonded_sites": ["Al", "Zr", "Zr"], "nearest_dopant_A": 2.1, "nearest_vacancy_A": 3.0}, {"what": "anion vacancy", "bonded_sites": ["Al", "Zr", "Zr"], "nearest_dopant_A": 2.1, "nearest_vacancy_A": 3.0}]}, "tetragonal (P4₂/nmc)": {"search": "PET-MAD relaxed 27 starts, of which 27 kept this phase, and r²SCAN+rVV10 refined 4.", "r²SCAN+rVV10": {"a_b_c_A": [5.184, 5.047, 5.084], "angles_deg": [89.5, 90.4, 90.5], "volume_per_cation_site_A3": 33.24, "by_element": {"Al": {"coordination": 4.3, "bond_A": 1.827, "bader_charge_e": 2.58}, "Zr": {"coordination": 6.6, "bond_A": 2.145, "bader_charge_e": 2.69}, "O": {"coordination": 3.1, "bond_A": 2.088, "bader_charge_e": -1.38}}, "mean_stress_in_the_plane_GPa": 1.6, "rms_shift_from_the_pure_phase_A": 0.4, "share_of_Hf_and_Zr_with_eight_bonds_of_those_that_vacancies_allow": 0.38}, "r²SCAN": {"a_b_c_A": [5.203, 5.06, 5.094], "angles_deg": [89.5, 90.5, 90.5]}, "PBEsol": {"a_b_c_A": [5.168, 5.037, 5.074], "angles_deg": [89.5, 90.4, 90.4]}, "LDA": {"a_b_c_A": [5.12, 5.0, 5.037], "angles_deg": [89.5, 90.3, 90.4]}, "gap_eV": {"r²SCAN+rVV10": 4.29, "r²SCAN": 4.32, "LDA": 3.79, "HSE06": 5.42}, "last_filled_and_first_empty_levels'_shifts_from_the_polar_phase_eV": {"HSE06": [-0.08, -0.01]}, "lowest_sites_found": [{"what": "anion vacancy", "bonded_sites": ["Al", "Al", "Zr", "Zr"], "nearest_dopant_A": 2.1, "nearest_vacancy_A": 3.3}, {"what": "anion vacancy", "bonded_sites": ["Al", "Zr", "Zr", "Zr"], "nearest_dopant_A": 2.1, "nearest_vacancy_A": 3.3}]}, "best-oriented polar": {"search": "PET-MAD relaxed 21 starts, of which 18 kept this phase, and r²SCAN+rVV10 refined 1.", "r²SCAN+rVV10": {"a_b_c_A": [5.248, 5.002, 5.081], "angles_deg": [90.0, 89.7, 90.2], "volume_per_cation_site_A3": 33.34, "by_element": {"Al": {"coordination": 5.1, "bond_A": 1.892, "bader_charge_e": 2.59}, "Zr": {"coordination": 6.3, "bond_A": 2.128, "bader_charge_e": 2.68}, "O": {"coordination": 3.1, "bond_A": 2.089, "bader_charge_e": -1.38}}, "mean_stress_in_the_plane_GPa": -0.2}, "r²SCAN": {"a_b_c_A": [5.271, 5.012, 5.096], "angles_deg": [90.0, 89.7, 90.2]}, "PBEsol": {"a_b_c_A": [5.232, 4.994, 5.07], "angles_deg": [90.0, 89.7, 90.2]}, "LDA": {"a_b_c_A": [5.168, 4.967, 5.022], "angles_deg": [90.1, 89.9, 90.2]}, "gap_eV": {"r²SCAN+rVV10": 4.22, "r²SCAN": 4.26, "PBEsol": 3.74, "LDA": 3.75, "HSE06": 5.34}, "last_filled_and_first_empty_levels'_shifts_from_the_polar_phase_eV": {"HSE06": [0.0, 0.0]}}, "non-polar orthorhombic (Pbcn)": {"not_found": "It wasn't found without stress, so it wasn't tried as a film."}}, "r²SCAN+rVV10_structure_of_the_polar_phase": {"cell_A": [[10.496, -0.049, 0.041], [0.011, 10.004, 0.041], [0.011, -0.049, 10.161]], "fractional_positions": {"Al": "0.9987 0.9985 0.0087; 0.2083 0.5009 0.2616; 0.5385 0.4924 0.5114; 0.5089 0.7019 0.7181", "Zr": "0.0194 0.0098 0.4981; 0.9888 0.2366 0.2383; 0.9787 0.2334 0.7534; 0.0224 0.5170 0.9955; 0.0075 0.4934 0.5070; 0.0008 0.7532 0.2494; 0.9854 0.7530 0.7435; 0.2381 0.0154 0.2358; 0.2325 0.0279 0.7654; 0.2597 0.2876 0.0320; 0.2677 0.2501 0.4977; 0.2461 0.5199 0.7380; 0.2694 0.7395 0.0006; 0.2574 0.7209 0.4685; 0.4932 0.9964 0.0208; 0.5092 0.0015 0.5004; 0.4909 0.2650 0.2630; 0.4733 0.2491 0.7559; 0.5299 0.5222 0.9859; 0.4871 0.7320 0.2526; 0.7345 0.0071 0.2441; 0.7091 0.9960 0.7611; 0.7594 0.2475 0.0057; 0.7648 0.2302 0.4964; 0.7380 0.5073 0.2532; 0.7445 0.5063 0.7421; 0.7755 0.7459 0.9979; 0.7623 0.7423 0.4976", "O": "0.1374 0.1451 0.1184; 0.1175 0.1362 0.3702; 0.1312 0.1541 0.6260; 0.0707 0.0813 0.8705; 0.0881 0.3974 0.1619; 0.1783 0.4047 0.4199; 0.0696 0.4100 0.6846; 0.1939 0.4391 0.9205; 0.1531 0.6334 0.1314; 0.0970 0.6214 0.3704; 0.1417 0.6425 0.6175; 0.1196 0.6747 0.8746; 0.0906 0.8937 0.1178; 0.1627 0.8796 0.3730; 0.1045 0.8960 0.6574; 0.3879 0.1362 0.1259; 0.3648 0.1103 0.3764; 0.3778 0.0961 0.6332; 0.3075 0.1729 0.8701; 0.3274 0.3772 0.1960; 0.4382 0.3572 0.4376; 0.3190 0.3516 0.6679; 0.4339 0.3652 0.9259; 0.4094 0.6366 0.0918; 0.3319 0.6156 0.3261; 0.3992 0.6148 0.5952; 0.3817 0.6415 0.8429; 0.3441 0.8710 0.1449; 0.4136 0.8425 0.4213; 0.3350 0.9081 0.8942; 0.6359 0.1378 0.1227; 0.6147 0.1387 0.3757; 0.6295 0.1296 0.6274; 0.5661 0.1205 0.8766; 0.5825 0.4051 0.1575; 0.6787 0.3974 0.4224; 0.5718 0.4044 0.6731; 0.6911 0.4086 0.9138; 0.6506 0.6457 0.1248; 0.5949 0.6208 0.3761; 0.6403 0.6260 0.6134; 0.6239 0.6511 0.8558; 0.5726 0.9029 0.1820; 0.6723 0.8997 0.4207; 0.5428 0.8741 0.6728; 0.6587 0.8992 0.9374; 0.8912 0.0998 0.1070; 0.8672 0.1015 0.3654; 0.8873 0.0991 0.6174; 0.8189 0.1339 0.8544; 0.8278 0.3418 0.1753; 0.9311 0.3358 0.4154; 0.8287 0.3452 0.6592; 0.9454 0.3395 0.9306; 0.9007 0.6123 0.1264; 0.8558 0.6094 0.3769; 0.8901 0.6137 0.6252; 0.8748 0.6108 0.8735; 0.8322 0.8465 0.1748; 0.9301 0.8438 0.4288; 0.8131 0.8441 0.6765; 0.9231 0.8656 0.9147"}}, "notes_on_the_results": {"doubts": ["The cell that is listed as the polar phase is strongly distorted, and lies 32% of the way to the tetragonal phase. The other energies count from it.", "The cell that is listed as tetragonal is so only on average. It has distorted with the cell's own period, and only 38% of the Hf and Zr that could have eight bonds keep them. An undistorted tetragonal phase would lie higher.", "The cell that is listed as the best-oriented polar phase is strongly distorted, and lies 32% of the way to the tetragonal phase."]}, "run_times": ["one phase's search with PET-MAD, and its r²SCAN+rVV10 relaxations in our DFT code, 3 runs (94 atoms): 1,793 to 3,321 s each on 4 vCPUs (AMD EPYC).", "one phase's search with PET-MAD, and its r²SCAN+rVV10 relaxations in our DFT code, 7 runs (94 atoms): 855 to 3,482 s each on 8 vCPUs (AMD EPYC).", "tighter r²SCAN+rVV10 relaxations of the phases in our DFT code, 7 runs (94 atoms): 41 to 361 s each on 8 vCPUs (AMD EPYC, AMD EPYC 9755, Intel Xeon).", "one phase's r²SCAN+rVV10 relaxations in our DFT code as a clamped film, with starts and steps from PET-MAD, 6 runs (94 atoms): 260 to 756 s each on 8 vCPUs (AMD EPYC 9755, Intel Xeon).", "r²SCAN+rVV10 single points in our DFT code, with a search for lower electronic states and Bader charges (94 atoms): 682 s on 8 vCPUs (AMD EPYC).", "the phases, bands and saddle relaxed again in r²SCAN, in our DFT code, with steps from PET-MAD, 2 runs (94 atoms): 129 to 271 s each on 8 vCPUs (AMD EPYC 9755, Intel Xeon).", "tighter r²SCAN relaxations of the phases in our DFT code, 2 runs (94 atoms): 42 to 172 s each on 8 vCPUs (AMD EPYC, AMD EPYC 9755).", "r²SCAN single points in our DFT code, with a search for lower electronic states (94 atoms): 343 s on 8 vCPUs (Intel Xeon).", "the phases, bands and saddle relaxed again in PBEsol, in our DFT code, with steps from PET-MAD, 2 runs (94 atoms): 64 to 173 s each on 8 vCPUs (AMD EPYC, AMD EPYC 9755).", "tighter PBEsol relaxations of the phases in our DFT code, 2 runs (94 atoms): 36 to 133 s each on 8 vCPUs (AMD EPYC, AMD EPYC 9755).", "PBEsol single points in our DFT code, with a search for lower electronic states (94 atoms): 59 s on 8 vCPUs (AMD EPYC).", "the phases, bands and saddle relaxed again in LDA, in our DFT code, with steps from PET-MAD, 2 runs (94 atoms): 86 to 267 s each on 8 vCPUs (AMD EPYC, AMD EPYC 9755).", "tighter LDA relaxations of the phases in our DFT code, 2 runs (94 atoms): 28 to 105 s each on 8 vCPUs (AMD EPYC, AMD EPYC 9755).", "LDA single points in our DFT code, with a search for lower electronic states (94 atoms): 54 s on 8 vCPUs (AMD EPYC).", "HSE06 single points in our DFT code, with a search for lower electronic states, 2 runs (94 atoms): 33 to 38 s each on one H100."]}